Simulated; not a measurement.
{"formula": "TlInBrCl", "space_group": "R3m", "property": "band gap", "method": {"name": "HSE06, without phonons or spin–orbit coupling, but for the values that name the coupling", "program": "dft", "known_error": "In our tests on 150 semiconductors to which it gave 1 to 4 eV, HSE06 missed the measured gap by 0.3 eV on average, and was up to about 1 eV too narrow in ionic ones."}, "notes": ["The change that spin–orbit coupling makes to the gap is from HSE06 made self-consistent with it.", "In our tests on five halides of Tl or Pb, HSE06's gap with the coupling was 0.4 to 1.0 eV narrower than the measured one.", "Coordinates of k are in the reciprocal axes of the conventional cell."], "values": {"band_gap_eV": 2.19, "gap_type": "indirect", "valence_top_at": "Γ", "conduction_bottom_at": "zone-boundary point k = (0.5, 0, 0.5)", "least_direct_gap_eV": 2.33, "least_direct_gap_at": "Γ", "band_gap_with_spin_orbit_eV": 2.06, "least_direct_gap_with_spin_orbit_eV": 2.22}, "structure": {"cell": {"a": 4.361, "c": 24.214}, "sites": [["Tl", "3a", 0, 0, 0], ["In", "3a", 0, 0, 0.1603], ["Br", "3a", 0, 0, 0.5791], ["Cl", "3a", 0, 0, 0.7477]], "relaxed_in": "r²SCAN+rVV10", "starting_structure": "a calculated one from the Alexandria database"}, "ground_state": {"method": "r²SCAN+rVV10", "program": "dft", "energy_above_hull_meV_per_atom": 83, "band_gap_eV": 1.78, "band_gap_with_spin_orbit_eV": 1.64, "magnetic_order": "none"}, "run_times": {"this_property": ["HSE06 single point with band energies, 2 runs (4 atoms): 6 s (32 k-points, bands at 1 k-point) and 16 s (81 k-points, bands at 3 k-points) on 16 vCPUs.", "HSE06+SOC single point with band energies (4 atoms, 32 k-points, bands at 1 k-point): 24 s on 16 vCPUs (AMD EPYC).", "Together these used 12 vCPU-minutes."]}}